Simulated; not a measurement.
{"formula": "Hg2USe2", "space_group": "C2/m", "property": "Bader charges", "method": {"name": "r²SCAN+rVV10, with Bader's analysis of the density", "program": "our DFT code", "known_error": "In our tests on over 100 crystals, our DFT code's and VASP's mean charges of an element differed by 0.01 e in the median, and by about 0.3 e at most, in perchlorates, where our DFT code's match a calculation with all the electrons."}, "notes": ["A Bader charge is not an oxidation state: in a salt it's usually smaller, and in an alloy it also counts how the atoms share the space.", "Our own script averages the atoms' charges, and gives any maximum of the density on a bond between two like atoms of a non-metal or metalloid to those atoms.", "Electrons between the atoms, as in an electride, count as an atom's unless the density has a maximum there.", "The values leave out spin–orbit coupling.", "The remaining notes are on the crystal's structure and ground state.", "A partly filled 5f shell has several states in r²SCAN, and a calculation can end in one that is up to 0.1 eV per atom above the lowest, with another gap and another ranking of the magnetic orders. In our tests, r²SCAN's volumes for metals with moments on uranium ran from 4% too small to 7% too large.", "DFT can miss strong correlation in the 5f bands of uranium, so the real states at the Fermi level may be quite different.", "r²SCAN+rVV10 can give a metal moments that are too large, or that the real one lacks, and can choose the wrong order."], "caution": "The crystal's structure or ground state is in some doubt; see the notes after the results.", "structure": {"cell": {"a": 7.5, "b": 4.28, "c": 9.159, "beta": 106.05}, "sites": [["Hg", "4i", 0.1377, 0, 0.4176], ["U", "2a", 0, 0, 0], ["Se", "4i", 0.3899, 0, 0.1687]], "relaxed_in": "r²SCAN+rVV10", "starting_structure": "a calculated one from the Alexandria database"}, "values": {"mean_charges_e": {"Hg": 0.08, "U": 1.9, "Se": -1.03}, "mean_basin_volumes_Å3": {"Hg": 28.5, "U": 21.4, "Se": 31.5}}, "ground_state": {"method": "r²SCAN+rVV10", "program": "our DFT code", "energy_above_hull_meV_per_atom": 95, "magnetic_order": "ferromagnetic", "kind_of_order_is_decided_in_this_method": false}, "notes_on_the_results": {"notes": ["The remaining notes are on the crystal's structure and ground state.", "The crystal's relaxation moved far from the starting structure.", "The crystal's structure is within 0.1 Å of space group R-3m.", "The crystal's strongest bonds, judged by their lengths, formed layers before its relaxation, and now form a three-dimensional network.", "The ground state's moments on uranium are the spins alone, without the orbital moments that spin–orbit coupling brings. The real moments on uranium, and their order, may be quite different, and in many such metals they vanish.", "The magnetic order is undecided, since the lowest states are too close to rank with confidence."]}, "run_times": {"this_property": ["Our DFT code, r²SCAN+rVV10 single point with Bader charges (5 atoms, 784 k-points, spin-polarised): 2.4 min on 16 vCPUs (Intel Xeon)."]}}